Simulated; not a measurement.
{"formula": "Mn2MoO6", "space_group": "P4_2/mnm", "property": "band gap", "method": {"name": "HSE06, without phonons or spin–orbit coupling", "program": "dft", "known_error": "In our tests HSE06 and r²SCAN disagreed on which magnets are half-metals, as on Co₂MnSi and Co₂FeSi, and we have no test of one spin's gap against measurement."}, "notes": ["HSE06 exaggerates a metal's splitting of the spins, and can make a half-metal of one that really has no such gap, or no moments.", "The calculation keeps the crystal's symmetry, so it could miss a gap that needs orbitals or charges to order, or atoms to pair.", "Spin–orbit coupling, which is left out, can open a gap in a partly filled 4d or 5d shell.", "An atomic sphere holds only a third to three quarters of a 4d or 5d ion's spin.", "The remaining notes are on the crystal's structure and ground state.", "r²SCAN+U can choose the wrong magnetic order, or give one to a crystal that really has none."], "caution": "The crystal's structure or ground state is in some doubt; see the notes after the results.", "structure": {"cell": {"a": 4.554, "c": 8.972}, "sites": [["Mn", "4e", 0, 0, 0.3333], ["Mo", "2a", 0, 0, 0], ["O", "4f", 0.3016, 0.3016, 0], ["O", "8j", 0.3063, 0.3063, 0.3309]], "relaxed_in": "r²SCAN+U (U = 1.7 eV on Mn and 2.7 eV on Mo)", "starting_structure": "a calculated one from the Alexandria database"}, "values": {"band_gap_eV": 0.0, "gap_of_one_spin_eV": 3.28, "sizes_of_the_largest_moments_within_atomic_spheres_μB": {"Mn": 3.26, "Mo": 0.42}}, "ground_state": {"method": "r²SCAN+U", "program": "dft", "energy_above_hull_meV_per_atom": 41, "band_gap_eV": 0.0, "magnetic_order": "ferromagnetic"}, "notes_on_the_results": {"notes": ["The valence and conduction bands overlap, by at least 0.20 eV.", "It is a half-metal in HSE06: the minority spin has a gap of 3.28 eV, with the Fermi level about 2.1 eV above the gap's lower edge.", "In r²SCAN+U it is a half-metal too.", "The remaining notes are on the crystal's structure and ground state.", "The crystal comes out as a metal with its U, which suits insulators: a U favours moments, and an order of charges or orbitals that would open a gap can be missed."]}, "run_times": {"this_property": ["HSE06 single point with band energies, 2 runs (18 atoms, 72 k-points, bands at 10 k-points, spin-polarised): 44 to 54 s each on 16 vCPUs (AMD EPYC).", "PBEsol+U single point, 2 runs (18 atoms, 18 k-points, spin-polarised): 8 to 9 s each on 4 vCPUs (Intel Xeon).", "PBEsol+U search for the lowest filling of the orbitals (18 atoms, 18 k-points, spin-polarised, light settings): 28 s on 4 vCPUs (Intel Xeon).", "Together these used 29 vCPU-minutes."]}}